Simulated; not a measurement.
{"formula": "SrSnN2", "space_group": "I-42d", "property": "dielectric response", "method": {"name": "r²SCAN perturbation theory, at 0 K", "program": "dft", "known_error": "In our tests against measurements, in r²SCAN, electronic permittivities of main-group and closed-shell compounds were typically 4% too high (65 crystals), and static ones under 20 were 4% off (85, mostly measured at room temperature)."}, "notes": ["The indices and the reflectance, at normal incidence, hold well below the gap and above the vibrations, and the polarisability is by Clausius and Mossotti's relation. A single permittivity is a mean over directions, and the single index and the reflectance follow from the mean electronic permittivity. The principal indices are listed lowest first, and the birefringence is their spread.", "Tensors have x along a and y in the plane of a and b, and a Born tensor is that of the atom at its site's listed position, with a row for each direction of the field.", "The listed frequencies are harmonic, at Γ and transverse, with each degenerate set given once. Stability away from Γ wasn't calculated.", "The values leave out spin–orbit coupling.", "The remaining notes are on the crystal's structure and ground state.", "The gap in r²SCAN is typically 20 to 30% too narrow, by our tests."], "caution": "Some of these results are doubtful; see the notes after them.", "structure": {"cell": {"a": 5.926, "c": 7.742}, "sites": [["Sr", "4a", 0, 0, 0], ["Sn", "4b", 0, 0, 0.5], ["N", "8d", 0.3167, 0.25, 0.125]], "relaxed_in": "r²SCAN", "starting_structure": "a calculated one from the Alexandria database"}, "values": {"static_permittivity": 14.9, "electronic_permittivity": 5.85, "ionic_permittivity": 9.07, "refractive_index": 2.42, "principal_refractive_indices": [2.379, 2.438, 2.438], "birefringence": 0.059, "reflectance_below_the_gap": 0.172, "electronic_polarisability_Å3_per_formula_unit": 10.0, "static_permittivity_tensor": [[12.8, 0, 0], [0, 12.8, 0], [0, 0, 19.2]], "electronic_permittivity_tensor": [[5.94, 0, 0], [0, 5.94, 0], [0, 0, 5.66]], "born_charges_e": [{"site": "Sr", "mean": 2.43, "tensor": [[2.58, 0.06, 0], [-0.06, 2.58, 0], [0, 0, 2.14]]}, {"site": "Sn", "mean": 3.25, "tensor": [[3.37, -0.7, 0], [0.7, 3.37, 0], [0, 0, 3.01]]}, {"site": "N", "mean": -2.84, "tensor": [[-2.83, 0, 0], [0, -3.12, 0.3], [0, 0.68, -2.57]]}], "infrared_active_frequencies_cm-1": [112, 159, 164, 204, 234, 258, 479, 604, 641], "permittivity_that_each_adds": [2.04, 0.79, 0.09, 0.34, 0.95, 2.21, 2.01, 0.28, 0.37], "other_optical_frequencies_cm-1": [121, 198, 267, 492, 530, 676], "highest_polar_longitudinal_frequency_cm-1": 698}, "ground_state": {"method": "r²SCAN", "program": "dft", "energy_above_hull_meV_per_atom": 0, "magnetic_order": "none"}, "notes_on_the_results": {"notes": ["The k-mesh may be coarse for the vibrations. It wasn't refined further, since a small error in their forces would change the static permittivity by under 4%.", "Of the 9.07 that the ions add to the mean permittivity, 2.21 comes from the vibration at 258 cm⁻¹ (kinetic energy 83% N and 17% Sn), 2.04 from that at 112 cm⁻¹ (63% Sr and 28% Sn) and 2.01 from that at 479 cm⁻¹ (86% N and 14% Sn). The polar vibrations' mean frequency, weighted by what each adds and taken over inverse squares, is 185 cm⁻¹.", "The lowest optical vibration's kinetic energy is 63% Sr and 28% Sn, and the highest one's 100% N.", "In this method a strain lowers the structure's energy, so it is mechanically unstable, and these values are for it undistorted."]}, "run_times": {"this_property": ["r²SCAN DFPT Γ-point phonons, permittivity and Born charges with their ground state (8 atoms, 5×5×5 k-mesh, further k-points of its own for the field's response): 35 s on 16 vCPUs (Intel Xeon)."]}}